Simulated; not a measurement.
{"formula": "Rb2CuP", "space_group": "Cmcm", "property": "band gap", "method": {"name": "HSE06, without phonons or spin–orbit coupling, but for the values that name the coupling", "program": "dft", "known_error": "In our tests on 80 compounds of Cu or Ag, HSE06 missed the measured gap by 0.35 eV on average, and was usually too narrow."}, "structure": {"cell": {"a": 10.296, "b": 7.468, "c": 5.913}, "sites": [["Rb", "8g", 0.1677, 0.354, 0.25], ["Cu", "4a", 0, 0, 0], ["P", "4c", 0, 0.7774, 0.25]], "relaxed_in": "r²SCAN+rVV10", "starting_structure": "a calculated one, made by putting other elements into a structure from the Materials Project or the Crystallography Open Database and relaxing it with the learned potential PET-OMat"}, "values": {"band_gap_eV": 1.88, "gap_type": "direct", "valence_top_at": "Γ", "conduction_bottom_at": "Γ", "least_direct_gap_eV": 1.88, "band_gap_with_spin_orbit_eV": 1.88}, "ground_state": {"method": "r²SCAN+rVV10", "program": "dft", "energy_above_hull_meV_per_atom": 0, "band_gap_eV": 1.29, "magnetic_order": "none"}, "notes_on_the_results": {"notes": ["Spin–orbit coupling doesn't change the gap in r²SCAN on this structure, and so is taken not to change HSE06's."]}, "run_times": {"this_property": ["HSE06 single point with band energies (8 atoms, 105 k-points, bands at 5 k-points): 30 s on 16 vCPUs (Intel Xeon).", "r²SCAN single point, 2 runs (8 atoms): 6 s (36 k-points) and 12 s (160 k-points) on 4 vCPUs (Intel Xeon).", "r²SCAN single point with band energies, 2 runs (8 atoms, 36 k-points): 7 s (bands at 4 k-points) and 17 s (bands at 70 k-points) on 4 vCPUs (Intel Xeon).", "r²SCAN+SOC single point with band energies (8 atoms, 36 k-points, with a search for the band edges over many further k-points): 8 s on 16 vCPUs (AMD EPYC).", "Together these used 13 vCPU-minutes.", "Of these, the runs added for a study of the band edges with spin–orbit coupling (methods run: r²SCAN, r²SCAN+SOC) used 4.9 vCPU-minutes.", "A calculation may also rest on runs that weren't added for it."]}}